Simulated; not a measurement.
{"step": "SiH2Cl2* → SiHCl2* + H*", "face": "NiSi(010)", "about": "Part of a network of reactions for the thermal atomic layer deposition of NiSi on itself. The slab was cut from the crystal at rev-vdW-DF2's lattice (a = 5.156, b = 3.364, c = 5.600 Å), and is 6.7 Å thick, with its lowest 40% of atoms held and Ni and Si outermost. In rev-vdW-DF2 its surface energy is 16% above that of the lowest face that was tried, (111), at chemical potentials midway between those of the film's equilibria with its two neighbouring solids. In rev-vdW-DF2's tests of this slab with Cl, CO and an adatom, a finer k-mesh than the energies' moved an energy of adsorption by up to 0.01 eV (0.9%), a wider cell (where the site was the same) by 0.05 eV (3.9%), and more held layers by 0.03 eV (2.3%), where the percentages are of those energies' mean size. Large adsorbates in the wide cell also shift the top atoms sideways, by up to 0.5 Å, which those tests don't cover. ", "method": "Plane-wave PAW DFT in our DFT code. rev-vdW-DF2 made the structures and vibrations, from starts that learned potentials proposed, and r²SCAN+rVV10, optB88-vdW and RPBE are single points on those structures. optB88-vdW is close kin to rev-vdW-DF2, so their agreement shows little, and RPBE has no dispersion, so it binds large fragments too weakly. A star marks what is adsorbed. Each fragment is alone in its cell on a clean face, where a film that grows is crowded and rough. Energies are electronic, with no zero-point energy unless they say so. The slab is Ni40Si40, with its lowest 32 atoms held, in a cell of 1.16 nm² by 22.5 Å, with a dipole correction. Its k-mesh is 2×2 shifted for structures and 3×3 shifted for energies, which are extrapolated from a Gaussian smearing of 0.2 eV. Each energy had a search for lower electronic states. rev-vdW-DF2's also tested for a magnet, and the other methods have spin only where it found one. Wavenumbers are with the slab held still, so by the reduced mass the stretch of a bond to one of its atoms is too low, by up to about half where that atom is much the lighter. Reactants and products are each at their lowest found, and apart, from runs that aren't among those timed here. For a metal complex that any cycle doses, a whole silane, H2, O2, O3 and N2O, that is only among the forms in which it lands from the gas. Free molecules and solids were relaxed in rev-vdW-DF2 too, in cells and meshes of their own, and each method has one cutoff for them and the slab. Atoms count as bonded within 1.22 times the sum of their covalent radii plus 0.1 Å, and hollows of different stacking aren't told apart.", "search": "The learned potential PET-MAD began 18 scans and 40 guesses with the bonds half made, and refined the lowest, which it also tried at 24 other places. Another learned potential climbed from 32 copies of the lowest tops. A second search began from a low pose of SiH2Cl2* that DFT had relaxed, and DFT also tried pulling that apart. DFT tried 2 of the lowest paths, and a lower one may exist. Moves between sites and conformers are taken to be faster than the step. One calculator jumped between all these structures, which is the likely cause of any warning on its trajectory's energy.", "known_errors": ["Against 15 barriers of small molecules on Ru, Rh, Ir and NiAl, derived from measurements (three are those of functionals that match molecular beams, one of them RPBE), the mean absolute error was 0.41 eV (46% of the mean size) in rev-vdW-DF2, 0.50 (55%) in r²SCAN+rVV10, 0.35 (39%) in optB88-vdW and 0.16 (18%) in RPBE. On average rev-vdW-DF2 put the 7 from the gas 0.56 eV (77%) too low, the 5 splittings on the surface 0.29 eV (31%) too low and the 3 recombinations 0.28 eV (22%) too high. In rev-vdW-DF2, 29 differences between them of over 0.2 eV (0.87 on average) were 58% off, and 86% had the right sign. So rev-vdW-DF2 missed our pass mark (0.2 eV and 25%, with differences under 50% off and 85% right in sign). RPBE met it. Trends between faces are barely tested. No measured case had a halogen, a precursor or a large ligand, or was on Mo or a silicide.", "A random 162 steps were searched again on PET-MAD alone, about three times as hard and from another seed. In rev-vdW-DF2 its top was over 0.1 eV lower (about 14% of a typical barrier) in 24, and that much higher in 11. Only 10 of the lower ones were converged saddles that lead to the products, and those were at most 0.5 eV lower.", "As a test of the program alone, VASP made r²SCAN+rVV10 single points on the same structures for 1099 steps of smaller fragments without spin. Its barriers differed from our DFT code's by a mean 0.004 eV (0.6% of their mean size), and by at most 0.03."], "outcome": "The top is a saddle that was converged on DFT's forces, with a negative curvature along its mode. DFT relaxations from its two sides gave the structures before and after it. Those could stop at 0.05 eV/Å, so either may be a shelf and no true minimum.", "top_above_the_reactants_eV": {"r²SCAN+rVV10": 0.51, "optB88-vdW": 0.43, "RPBE": 0.4}, "top_above_the_free_molecule_eV": {"r²SCAN+rVV10": -1.29, "optB88-vdW": -1.0, "RPBE": 0.02, "signs": "too near zero to tell"}, "reaction_energy_eV": {"r²SCAN+rVV10": -0.09, "optB88-vdW": -0.07, "signs": "agree"}, "rates": {"about": "By transition-state theory, at kT/h over the highest in free energy of the top and the two sides, with no tunnelling, diffusion or count of equivalent paths. Where two fragments meet, a constant is per site, and is to be multiplied by both coverages. The adsorbate's atoms vibrate harmonically on a rigid slab, with imaginary modes and those under 50 cm⁻¹ raised to that, which understates the entropy of what is loosely bound.", "°C": [200, 300, 400], "forward": {"rev-vdW-DF2_zero_point_change_to_the_top_eV": 0.0, "rev-vdW-DF2_prefactor_over_the_top_at_300_°C_per_s": "2.2e+12", "log10_rate_constant_per_s": {"rev-vdW-DF2": [7.4, 8.3, 8.9], "r²SCAN+rVV10": [6.9, 7.9, 8.5], "optB88-vdW": [7.7, 8.5, 9.1], "RPBE": [8.1, 8.9, 9.4], "range": [1.2, 1.0, 0.9], "range_without_RPBE": [0.8, 0.6, 0.6]}}, "backward": {"rev-vdW-DF2_zero_point_change_to_the_top_eV": 0.0, "rev-vdW-DF2_prefactor_over_the_top_at_300_°C_per_s": "3.0e+12", "log10_rate_constant_per_s": {"rev-vdW-DF2": [6.9, 7.9, 8.6], "r²SCAN+rVV10": [6.0, 7.1, 7.9], "optB88-vdW": [7.1, 8.1, 8.7], "RPBE": [7.7, 8.5, 9.1], "range": [1.7, 1.4, 1.2], "range_without_RPBE": [1.1, 1.0, 0.8]}}, "from_the_gas": {"about": "Of an ideal gas that is trapped at every collision, and then either leaves or takes this step, on 15 sites a nm².", "collisions_per_site_and_s_at_10_Pa": [8000.0, 7300.0, 6700.0], "log10_chance_per_collision": {"rev-vdW-DF2": [0.0, 0.0, 0.0], "r²SCAN+rVV10": [0.0, 0.0, 0.0], "optB88-vdW": [0.0, 0.0, 0.0], "RPBE": [-5.1, -5.0, -4.8], "range": [5.1, 5.0, 4.8], "range_without_RPBE": [0.0, 0.0, 0.0]}}}, "in_rev-vdW-DF2": {"apart": {"SiH2Cl2*": "Cl to 1 Si (×2); Si to 1 Si", "SiHCl2*": "Cl to 1 Ni (×2); Si to 2 Si", "H*": "H to 1 Si"}, "along_the_path": {"before": {"eV_against_the_top_on_the_structures_mesh": -0.07, "parting_Si2–H4_Å": 1.66, "bonded": "Cl to 1 Ni (×2); Si to 1 Si; H to 1 Si"}, "top": {"eV_against_the_top_on_the_structures_mesh": 0.0, "parting_Si2–H4_Å": 2.03, "bonded": "Cl to 1 Ni (×2); Si to 1 Si; H to 1 Si"}, "after": {"eV_against_the_top_on_the_structures_mesh": -0.43, "parting_Si2–H4_Å": 3.04, "bonded": "Cl to 1 Ni; Si to 1 Si; H to 1 Si"}}, "at_the_top": {"bonds_to_the_slab_Å": {"Cl1–Ni(s)": [2.38], "Si2–Si(s)": [2.34], "H4–Si(s)": [1.54], "Cl5–Ni(s)": [2.56]}, "own_bonds_Å": {"Cl1–Si2": 2.22, "Si2–H3": 1.49, "Si2–Cl5": 2.2}, "bader_charge_e": -0.95, "bader_charges_e": {"Cl1": -0.66, "Si2": 1.62, "H3": -0.61, "H4": -0.62, "Cl5": -0.68}, "work_function_eV": {"clean": 5.01, "with_it": 4.96}, "d_band_centre_of_the_bonded_atoms_when_clean_eV": -1.77, "largest_move_of_a_slab_atom_Å": 0.26, "wavenumbers_cm-1": "132i 84 93 101 131 174 262 346 380 515 609 773 831 1825 2138", "structure_Å": "Cl1 0.00 0.00 2.28; Si2 2.17 -0.43 2.07; H3 2.52 0.27 3.34; H4 1.30 -2.10 1.31; Cl5 3.52 -2.13 2.42; Ni(s) -0.90 -0.33 0.10; Si(s) 2.84 0.46 0.01; Si(s) 0.62 -2.06 -0.07; Ni(s) 4.28 -2.89 0.09"}}, "run_times": ["a search for a fragment's poses with the learned potential PET-MAD (85 atoms): 808 s on 16 vCPUs (AMD EPYC).", "a search for a step's saddles with the learned potential PET-MAD, 2 runs (85 atoms): 886 to 929 s each on 16 vCPUs (AMD EPYC).", "rev-vdW-DF2 search for a saddle and its ends in our DFT code, with the learned potential PET-MAD choosing the steps, 3 runs (85 atoms): 340 to 2,275 s each on 16 vCPUs (AMD EPYC, Intel Xeon).", "rev-vdW-DF2 relaxation of a slab in our DFT code (80 atoms): 40 s on 16 vCPUs (Intel Xeon).", "rev-vdW-DF2 single point on a slab in our DFT code, with a search for lower electronic states, 3 runs (80 to 85 atoms): 25 to 386 s each on 16 vCPUs (AMD EPYC, Intel Xeon).", "r²SCAN+rVV10 single point on a slab in our DFT code, with a search for lower electronic states, 2 runs (80 to 85 atoms): 180 to 243 s each on 16 vCPUs (Intel Xeon).", "optB88-vdW single point on a slab in our DFT code, with a search for lower electronic states, 2 runs (80 to 85 atoms): 48 to 53 s each on 16 vCPUs (Intel Xeon).", "RPBE single point on a slab in our DFT code, with a search for lower electronic states, 2 runs (80 to 85 atoms): 28 to 48 s each on 16 vCPUs (AMD EPYC, Intel Xeon).", "searches for saddles and their ends with a learned potential, and not DFT (85 atoms): 19 s on one shared H100.", "rev-vdW-DF2 force constants of an adsorbate by finite differences in our DFT code (85 atoms): 533 s on 16 vCPUs (AMD EPYC)."]}